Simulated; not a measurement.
{"formula": "NaLi2LaBr6", "space_group": "R3", "property": "relaxed structure and formation energy", "method": {"name": "r²SCAN+rVV10", "program": "dft"}, "notes": ["A learned potential took the relaxation's first steps, and DFT finished it. No distortion of lower symmetry was looked for, except any that an order of spins or orbitals brings, so the crystal may be unstable against one.", "The hull is built from a list of measured and predicted phases of these elements, in the same method. Most of those were relaxed by a learned potential and then loosely by DFT, which in a few left the potential's cell as it was.", "A label such as Li1 counts that element's sites, in the structure's order.", "The formation energy is relative to bcc Na, bcc Li, double hcp La and solid Br₂.", "Our list of phases has no other structure of this formula, so none was compared.", "The gap of a halide in r²SCAN+rVV10 is typically 25 to 35% too narrow, by our tests."], "structure": {"cell": {"a": 7.115, "c": 19.197}, "sites": [["Na", "3a", 0, 0, 0], ["Li", "3a", 0, 0, 0.2007], ["Li", "3a", 0, 0, 0.7006], ["La", "3a", 0, 0, 0.5041], ["Br", "9b", 0.0427, 0.3407, 0.7725], ["Br", "9b", 0.0427, 0.7039, 0.2734]], "relaxed_in": "r²SCAN+rVV10", "before_relaxation": {"source": "a calculated one from the Alexandria database", "space_group": "R3", "cell": {"a": 7.237, "c": 19.617}, "sites": [["Na", "3a", 0, 0, 0], ["Li", "3a", 0, 0, 0.2008], ["Li", "3a", 0, 0, 0.7024], ["La", "3a", 0, 0, 0.5054], ["Br", "9b", 0.0353, 0.3415, 0.7721], ["Br", "9b", 0.0455, 0.7039, 0.2719]]}}, "values": {"formation_energy_eV_per_atom": -1.922, "energy_above_hull_meV_per_atom": 53, "cohesive_energy_eV_per_atom": 3.67, "band_gap_eV": 4.29, "gap_is_direct": true, "least_direct_gap_eV": 4.29, "density_g_per_cm3": 3.88, "volume_Å3_per_atom": 28.05, "magnetic_order": "none", "dimensions_of_bonding": 3, "is_polar": true, "nearest_neighbours_Å": {"Li–Br": 2.67, "Na–Br": 2.89, "La–Br": 2.93}, "neighbours": {"Na": "6 Br (3 at 2.89 and 3 at 3.00 Å) [NaBr₆ octahedron, angles 79 to 105°]", "Li1": "6 Br (3 at 2.67 and 3 at 2.86 Å) [LiBr₆ octahedron, angles 84 to 95°]", "Li2": "6 Br (3 at 2.67 and 3 at 2.85 Å) [LiBr₆ octahedron, angles 84 to 96°]", "La": "6 Br (3 at 2.93 and 3 at 2.96 Å) [LaBr₆ octahedron, angles 81 to 103°]", "Br1": "2 Li at 2.67 and 2.86 Å, 1 La at 2.93 Å and 1 Na at 3.00 Å", "Br2": "2 Li at 2.67 and 2.85 Å, 1 Na at 2.89 Å and 1 La at 2.96 Å"}, "shortest_distances_of_other_pairs_Å": {"Li–La": 3.77, "Na–Li": 3.85}, "lowest_mixture_of_other_formulas": [{"formula": "LaBr3", "space_group": "P6_3/m", "share_of_atoms": 0.4, "formation_energy_eV_per_atom": -2.301, "structure_is_from": "the Materials Project"}, {"formula": "LiBr", "space_group": "Fm-3m", "share_of_atoms": 0.4, "formation_energy_eV_per_atom": -1.736, "structure_is_from": "the Materials Project"}, {"formula": "NaBr", "space_group": "Fm-3m", "share_of_atoms": 0.2, "formation_energy_eV_per_atom": -1.8, "structure_is_from": "the Materials Project"}], "energy_above_that_mixture_meV_per_atom": 53}, "notes_on_the_results": {"notes": ["Through its 6 Br, Na shares a face with 1 Li, edges with 3 Li, and corners with 3 Li and 6 La. Through its 6 Br, Li1 shares a face with 1 Na, edges with 3 La, and corners with 3 Na and 6 Li (Li–Br–Li 141°). Through its 6 Br, Li2 shares a face with 1 La, edges with 3 Na, and corners with 6 Li (Li–Br–Li 141°) and 3 La. Through its 6 Br, La shares a face with 1 Li, edges with 3 Li, and corners with 6 Na and 3 Li.", "No moments survive from a start with parallel spins.", "The band gap is direct, at Γ. The conduction bands are as low at the zone-boundary point k = (0.5, 0, 0.5), to within 0.01 eV. Here k is in the reciprocal axes of the conventional cell."], "on_the_method": {"known_error": "On compounds with a large volume per atom in our tests, it missed measured formation enthalpies by 0.06 eV per atom and volumes by 1.7% on average. Its competing phases and elements may have used any of our builds. Put on one zero, their energies agreed within 0.13 meV per atom in nine of ten, but about one magnetic run in fifty ended in another state."}}, "run_times": {"relaxation_and_ground_state": ["The learned potential PET-MAD, first guess at the structure, which DFT may not use (10 atoms): 13 s on 4 vCPUs (AMD EPYC).", "r²SCAN+rVV10 single point, 2 runs (10 atoms): 8 s (50 k-points, spin-polarised) and 21 s (162 k-points) on 4 vCPUs.", "r²SCAN+rVV10 relaxation (10 atoms, 50 k-points, 6 steps): 11 s on 16 vCPUs (AMD EPYC).", "r²SCAN+rVV10 single point with band energies, 2 runs (10 atoms, 50 k-points): 6 s (bands at 10 k-points) and 11 s (bands at 41 k-points) on 4 vCPUs (AMD EPYC).", "Together these used 6.9 vCPU-minutes."]}}